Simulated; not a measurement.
{"conductor": "CoSi (B20)", "boundary": "Σ9 (221) twin boundary", "disorientation_deg": 67.1, "series": ["The resistance of grain boundaries in CoSi (B20): twins by 180° on planes through [1-10]", "The resistance of the Σ9 (221) twin boundary in cubic conductors"], "method": "Landauer transmission at zero bias between two semi-infinite perfect crystals, from plane-wave PAW DFT in our DFT code, in r²SCAN, PBEsol and LDA, all on one structure. The junction's potential comes from a slab of 377 atoms, with about 25 Å or more of each crystal, k-points that span 57 Å or more, Fermi–Dirac occupations at 300 K and no search for lower electronic states. Each crystal's potential comes from a bulk run of its own. The plane waves fade out smoothly around 510 eV in r²SCAN, 390 eV in PBEsol and 510 eV in LDA. The conductance per area, G, is averaged over the electrons' energies at 300 K, with the atoms at rest, and is summed over 749 inequivalent k-points in r²SCAN, which the program refined. With G₁ and G₂ the perfect crystals' ballistic conductances, the specific resistance is 1/G − (1/G₁ + 1/G₂)/2, a formula that takes the arriving electrons' directions to be randomised. G is both spins' sum, as if they mixed freely in the crystals. 1 fΩ m² is 10⁻¹⁵ Ω m². In r²SCAN, PBEsol and LDA we left out the program's second self-consistent run, at 300 K and on refined k-points.", "structure_found_by": "The clean boundary is flat, ordered and at 0 K. 2,140 trials on interatomic potentials, ranked by the learned potential PET-MAD, proposed its forms, at the crystal's own composition. r²SCAN relaxed the best in a periodic bicrystal, whose boundaries are about 13 Å apart, and this is the lowest that ended soundly, or the simplest that ties with it. It was then set between two perfect crystals at r²SCAN's lattice, which were held at the offset of that bicrystal's grains, and r²SCAN relaxed the 19 Å between them again, in a slab with about 7 Å or more of each.", "tests": "On 15 ordered grain boundaries in 11 conductors, 25 Å of each crystal in the slab changed the resistance by at most 0.5%. Relaxing a region about 10 Å thicker around each of those boundaries changed its resistance by at most 2%. As a second code, SIESTA with TBtrans repeated 200 of our smaller ordered boundaries in PBEsol, on the same structures and by the same formula. Of those, 95 had a guest, and 183 were drawn at random. It gave no result on 2 more. Our DFT code's whole resistance differed from SIESTA's by a median 1.3%, and by at most 20%.", "lab_check": "We found no usable measurement of the resistance of a boundary or fault in such a compound. On elemental metals' clean boundaries this method missed its lab check, as in earlier studies, since real polycrystals resisted up to several times as much.", "doubts": ["Some of these results are doubtful; see the notes after them."], "results": {"r²SCAN": {"specific_resistance_fOhm_m2": 43.7, "conductance_per_fOhm_m2": 0.01705, "perfect_crystal's_ballistic_conductance_per_fOhm_m2": 0.0669, "percent_of_channels_reflected": 74.5, "specific_resistance_by_spin_fOhm_m2": {"up": 60.8, "down": 129}, "program's_estimate_of_the_k_sum's_error_in_the_conductance_percent": 0.8}, "PBEsol": {"specific_resistance_fOhm_m2": 26.5, "conductance_per_fOhm_m2": 0.02525, "perfect_crystal's_ballistic_conductance_per_fOhm_m2": 0.0764, "percent_of_channels_reflected": 67.0, "specific_resistance_by_spin_fOhm_m2": {"up": 52.3, "down": 52.3}, "program's_estimate_of_the_k_sum's_error_in_the_conductance_percent": 0.9}, "LDA": {"specific_resistance_fOhm_m2": 25.8, "conductance_per_fOhm_m2": 0.02609, "perfect_crystal's_ballistic_conductance_per_fOhm_m2": 0.0795, "percent_of_channels_reflected": 67.2, "specific_resistance_by_spin_fOhm_m2": {"up": 50.8, "down": 50.8}, "program's_estimate_of_the_k_sum's_error_in_the_conductance_percent": 0.9}}, "range_across_methods_as_percent_of_their_mean": 56.1, "resistivity_that_one_such_boundary_across_a_line_every_10_nm_would_add_uOhm_cm": {"r²SCAN": 437, "PBEsol": 265, "LDA": 258}, "copper_calculated_likewise": {"boundary": "Σ5 (210)[001] symmetric tilt boundary", "specific_resistance_fOhm_m2": {"r²SCAN": 0.142, "PBEsol": 0.14, "LAK": 0.146}, "this_boundary's_over_that": {"r²SCAN": 310, "PBEsol": 190}}, "the_boundary": {"about": "In r²SCAN, for the clean boundary in the periodic bicrystal. A bond joins unlike atoms within 2.99 Å. An atom is disturbed if its neighbours lie, as a root mean square, over a tenth of the shortest bond from their places in either grain.", "lattice_constants_A": [4.382, 4.382, 4.382], "energy_J_m2": 1.235, "excess_volume_A3_per_A2": 0.31, "repeat's_area_A2": 57.6, "the_boundary's_plane_is": "no mirror or glide plane", "disturbed_atoms_per_nm2": 38.2, "net_bonds_missing_per_nm2": 8.7, "shortest_distances_A": {"bicrystal": {"Co–Co": 2.53, "Co–Si": 2.12, "Si–Si": 2.57}, "bulk": {"Co–Co": 2.7, "Co–Si": 2.29, "Si–Si": 2.71}}}, "its_electrons": {"method": "r²SCAN", "percent_reflected_at_0.15_eV_below_the_Fermi_level_at_it_and_0.15_eV_above": [88, 57, 60], "least_and_most_Bader_charge_e": {"between_the_crystals": {"Co": [-0.96, -0.21], "Si": [0.39, 0.75]}, "in_the_lower_crystal": {"Co": -0.53, "Si": 0.53}}, "least_and_most_moment_muB": {"Co": [-0.52, 0.75], "Si": [-0.03, 0.02]}}, "structure": {"repeat_in_the_plane_A": [[6.1976, 0.0, 0.0], [3.0988, 9.2964, 0.0]], "lower_crystal": {"fills_the_heights_below_A": 3.804, "vectors_A": [[6.1976, 0.0, 0.0], [-3.0988, 9.2964, 0.0], [0.0, -4.1317, 1.4608]], "atoms_A": [["Co", 3.636, 8.621, 6.634], ["Co", 2.087, 7.503, 10.045], ["Co", 4.283, 9.007, 10.47], ["Co", 4.539, 6.425, 9.74], ["Si", 3.636, 7.179, 11.732], ["Si", 5.185, 8.342, 8.447], ["Si", 3.056, 6.726, 7.99], ["Si", 2.667, 9.309, 8.72]]}, "atoms_between_A": [["Co", 4.54, 4.358, 3.894], ["Si", 5.186, 2.144, 4.064], ["Co", 2.086, 5.438, 4.2], ["Si", 2.667, 3.113, 4.338], ["Si", 3.635, 9.241, 4.43], ["Co", 4.282, 6.942, 4.627], ["Si", 6.155, 5.695, 5.069], ["Co", 6.735, 3.457, 5.169], ["Co", 4.539, 0.226, 5.357], ["Si", 8.284, 7.307, 5.53], ["Co", 2.084, 1.303, 5.66], ["Si", 5.766, 8.274, 5.802], ["Si", 3.639, 5.115, 5.887], ["Co", 4.281, 2.81, 6.084], ["Si", 6.151, 1.56, 6.519], ["Co", 3.635, 8.618, 6.637], ["Co", 7.64, 5.391, 6.82], ["Si", 2.092, 3.18, 6.975], ["Co", 5.187, 6.472, 7.133], ["Si", 5.764, 4.147, 7.252], ["Si", 3.634, 0.974, 7.352], ["Co", 7.38, 7.973, 7.558], ["Si", 3.063, 6.728, 7.993], ["Co", 3.642, 4.492, 8.094], ["Co", 1.436, 1.257, 8.262], ["Si", 5.179, 8.342, 8.457], ["Co", 5.179, 2.337, 8.571], ["Si", 5.759, 0.009, 8.725], ["Si", 6.733, 6.143, 8.815], ["Co", 7.385, 3.854, 8.997], ["Si", 3.057, 2.587, 9.433], ["Co", 3.626, 0.355, 9.575], ["Co", 4.547, 6.428, 9.79], ["Si", 5.185, 4.205, 9.923], ["Co", 8.298, 7.484, 10.054], ["Si", 2.693, 5.181, 10.164], ["Si", 6.74, 2.03, 10.21], ["Co", 4.279, 8.971, 10.503], ["Si", 6.137, 7.753, 10.92], ["Co", 6.766, 5.513, 11.029], ["Co", 4.497, 2.315, 11.212], ["Si", 5.158, 0.059, 11.374], ["Co", 2.139, 3.394, 11.479], ["Si", 2.631, 1.029, 11.714], ["Si", 3.665, 7.2, 11.87], ["Co", 4.364, 4.909, 11.992], ["Co", 0.49, 1.421, 12.315], ["Si", 6.222, 3.598, 12.373], ["Co", 7.609, 7.435, 12.551], ["Si", 2.268, 5.247, 12.79], ["Si", 3.527, 3.022, 13.303], ["Si", 5.725, 6.268, 13.328], ["Co", 5.068, 8.577, 13.344], ["Co", 4.243, 0.748, 13.362], ["Si", 6.325, 0.492, 14.254], ["Co", 5.64, 2.698, 14.314], ["Si", 7.152, 8.207, 14.634], ["Co", 7.832, 6.044, 14.654], ["Co", 4.076, 4.879, 14.662], ["Si", 3.562, 7.227, 14.792], ["Si", 2.597, 1.16, 14.879], ["Co", 1.955, 3.408, 15.052], ["Si", 6.237, 4.599, 15.518], ["Co", 5.638, 6.86, 15.672], ["Co", 4.775, 0.804, 15.918], ["Si", 4.118, 3.03, 16.041], ["Co", 4.135, 9.013, 16.161], ["Si", 6.656, 2.081, 16.307], ["Si", 2.565, 5.183, 16.461], ["Co", 8.085, 7.553, 16.667], ["Si", 6.234, 8.787, 17.067], ["Co", 2.559, 1.719, 17.15], ["Co", 4.763, 4.935, 17.309], ["Si", 4.108, 7.15, 17.511], ["Co", 7.208, 3.846, 17.655], ["Si", 6.63, 6.173, 17.784], ["Si", 5.68, 0.055, 17.895], ["Co", 5.012, 2.357, 18.075], ["Si", 3.141, 3.599, 18.52], ["Co", 2.562, 5.839, 18.64], ["Co", 4.759, 9.073, 18.808], ["Si", 1.014, 1.989, 18.981], ["Co", 7.208, 7.988, 19.12], ["Si", 3.534, 1.022, 19.254], ["Si", 5.658, 4.184, 19.335], ["Co", 5.013, 6.483, 19.531], ["Si", 3.143, 7.734, 19.984], ["Co", 5.663, 0.677, 20.092], ["Co", 1.658, 3.904, 20.274], ["Si", 7.205, 6.118, 20.441], ["Co", 4.111, 2.828, 20.574], ["Si", 3.531, 5.152, 20.715], ["Si", 5.658, 8.313, 20.803], ["Co", 1.916, 1.321, 21.002], ["Si", 6.241, 2.571, 21.443], ["Co", 5.659, 4.806, 21.544], ["Co", 7.855, 8.037, 21.731], ["Si", 4.11, 0.956, 21.9], ["Co", 4.111, 6.959, 22.037], ["Si", 3.531, 9.283, 22.174], ["Si", 2.562, 3.15, 22.264], ["Co", 1.914, 5.454, 22.465], ["Si", 6.24, 6.702, 22.902], ["Co", 5.66, 8.939, 23.009]], "upper_crystal": {"fills_the_heights_above_A": 23.101, "vectors_A": [[-6.1976, 0.0, 0.0], [3.0988, -9.2964, 0.0], [0.0, 4.1317, 1.4608]], "atoms_A": [["Co", 5.66, 0.675, 20.087], ["Co", 7.21, 1.794, 23.498], ["Co", 5.014, 0.289, 23.923], ["Co", 4.758, 2.872, 23.193], ["Si", 5.66, 2.117, 25.185], ["Si", 4.111, 0.955, 21.9], ["Si", 6.241, 2.57, 21.443], ["Si", 6.63, -0.012, 22.173]]}}, "notes_on_the_results": {"doubts": ["In r²SCAN, PBEsol and LDA: a crystal has few channels. ", "In r²SCAN: the program warned of cutoff below recommended.", "In PBEsol and LDA: the program warned of lost moment."]}, "run_times": ["r²SCAN relaxation between two leads, in our DFT code (180 atoms): 1,818 s on 32 vCPUs (AMD EPYC 9755).", "transmission in our DFT code, with no result as it ran out of memory, 2 runs: 498 to 562 s each on one H100.", "r²SCAN transmission in our DFT code, in which at least one calculation stopped for want of memory: 6 s on 32 vCPUs (Intel Xeon).", "r²SCAN transmission in our DFT code (377 atoms): 6,686 s on one H100.", "PBEsol transmission in our DFT code (377 atoms): 4,043 s on one H100.", "LDA transmission in our DFT code, in which at least one calculation stopped for want of memory: 3 s on 32 vCPUs (AMD EPYC).", "LDA transmission in our DFT code (377 atoms): 4,513 s on one H100."]}